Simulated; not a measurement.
{"stack_from_the_bottom_up": "IrAl(110) | one sheet of graphene | IrAl(110)", "subject": "The electrical resistance and the adhesion of a thin crystalline layer between two conductors, as at the floor of a via in a chip's wiring.", "series": ["Conductors on both sides of one sheet of graphene (what changes is the conductor, and with it the match of the lattices)", "Liners between two crystals of IrAl(110) (what changes is the liner, which is one sheet, a film of about 1 nm, or a few such films)"], "method": {"structure": "Plane-wave PAW r²SCAN+rVV10 in our DFT code, at 0 K, with a smooth cutoff centred on 570 eV and no spin–orbit coupling. The slab has 100 atoms and 51 Å², with vacuum beyond it and a dipole correction. Its crystals share one plane lattice, at which each bulk was relaxed along the normal. Each lead's outer planes keep that bulk's spacing, and the upper ones move as one block. The rest was relaxed with 16 k-points in the plane and 0.2 eV of Gaussian smearing, without spin.", "search": "The learned potentials PET-MAD-XS and PET-MAD proposed forms, in 360 relaxations and short anneals. Those varied each crystal's translation and twin, and the number of each lead's atoms at its face (by whole formula units), which come from or go to its bulk. 2 of 2 independent searches ended within 0.01 J/m² of PET-MAD's lowest. r²SCAN+rVV10 relaxed 1 form, and the lowest that kept both leads' crystals whole is given. The faces, their terminations and orientation, and the repeat were chosen, and not searched. The interfaces were kept sharp, so mixing and reaction weren't tried.", "resistance": "Landauer transmission at zero bias between two semi-infinite perfect crystals, from plane-wave PAW DFT in our DFT code, in r²SCAN, PBEsol, LAK (the meta-GGA of Lebeda, Aschebrock and Kümmel) and PBEsol+SOC (with spin–orbit coupling), all on one structure. The junction's potential comes from a slab of 180 atoms, with about 15 Å or more of each crystal, k-points that span 38 Å or more, a Gaussian smearing of 0.1 eV and no search for lower electronic states. Each crystal's potential comes from a bulk run of its own. The plane waves fade out smoothly around 570 eV in r²SCAN, 390 eV in PBEsol, 570 eV in LAK and 390 eV in PBEsol+SOC. The conductance per area, G, is averaged over the electrons' energies at 300 K, with the atoms at rest, and is summed over 2,833 inequivalent k-points in r²SCAN, which the program refined. With G₁ and G₂ the perfect crystals' ballistic conductances, the specific resistance is 1/G − (1/G₁ + 1/G₂)/2, a formula that takes the arriving electrons' directions to be randomised. 1 fΩ m² is 10⁻¹⁵ Ω m².", "adhesion": "The work of adhesion parts two materials. A bare lead is left with a perfect, pure face, for which any atoms come from or go to its bulk, and a film stays on its other side. The stack has the same layers from both ends, so only its upper side was parted. Each half keeps the stack's plane lattice, and was shaken and relaxed by r²SCAN+rVV10, with no search for reconstructions. The energies are single points with 36 k-points and 0.15 eV of smearing, extrapolated to none, each with a search for lower electronic states, which tries other magnetic orders in r²SCAN+rVV10 only. rev-vdW-DF2 and vdW-DF-cx use r²SCAN+rVV10's structures, scaled evenly to their own mean volume of the two leads."}, "checks_and_errors": {"resistance": "This method missed its lab check. On sharp joins of 27 pairs of elemental metals, the main method differed from the resistances measured in cold, mostly sputtered multilayers by a factor of 1.8 on average, with 16 too high, and several off by over threefold. A magnet counted by a quarter of the sum of its two spins' resistances. Without the 4 pairs that mix most in those samples the mean factor was 1.6. Where two pairs' measurements differ by over 75%, it ordered them rightly 83% of the time. Through a layer of h-BN it was many orders of magnitude under the one measurement, whose transferred sheet may not have been in clean contact. We found no usable measurement for a conducting liner, a residue or a compound's join. As a second code, SIESTA with TBtrans repeated 88 of our smaller junctions in PBEsol, on the same structures and by the same formula. Of those, 53 had a liner or residue, and 81 were drawn at random. It gave no result on 2 more. It hadn't finished 2 more. Our DFT code's whole resistance differed from SIESTA's by a median 1.9%, and by at most 17%.", "adhesion": "Works of adhesion missed our lab check, on 12 similar pairs, nearly all with Cu. Clean cells at 0 K differed from the measurements, most of which were made hot, by 99% of their size on average (10 too high).", "our_tests_of_these_stacks": "In 12 stacks, longer leads with refined k-points moved the resistance by under 4%, but by 9% through graphene. In eight, denser k-points moved the work by under 1%. Relaxing 4 Å more of each lead moved the work by up to 3%, and the resistance by up to 4% in six joins and by 5, 9 and 21% through three crystalline films. In 11 such stacks drawn at random, a search of twice the effort from another seed found a form over 0.01 J/m² lower once, by 0.08 J/m². The match matters more: Mo(001) | TiN(001) | Mo(001) had about three times the resistance and twice the adhesion with Mo[100] along TiN[110], atom for atom, as with their cube axes aligned, at 8:9 cells. ", "limits": "The film has no vacancies or grain boundaries, and its atoms are at rest, so it lacks a real film's own resistivity, and its resistance needn't rise with its thickness. A real liner is often amorphous, off its formula or oxidised. A small repeat has no widely spaced misfit dislocations, and fixes the crystals' orientation and strain."}, "layers_in_r²SCAN+rVV10": {"lower IrAl": {"crystal": "CsCl type", "surface_cells": 4, "principal_strains_in_the_plane_percent": [1.4, 0.3], "strain_along_the_normal_percent": -0.7}, "graphene": {"crystal": "graphene", "surface_cells": 10, "principal_strains_in_the_plane_percent": [-0.3, -1.3], "height_from_its_lowest_atom_to_its_highest_A": 0.0, "mean_and_largest_distance_of_an_atom_from_its_crystal's_site_A": [0.0, 0.0], "least_angle_between_its_closest_rows_(zigzag_in_the_sheet)_and_those_of_the_crystal_below_deg": 6}, "upper IrAl": {"crystal": "CsCl type", "surface_cells": 4, "principal_strains_in_the_plane_percent": [1.4, 0.3], "strain_along_the_normal_percent": -0.7, "least_angle_between_its_closest_rows_(zigzag_in_the_sheet)_and_those_of_the_crystal_below_deg": 6}, "atoms_added_to_the_lower_and_the_upper_lead's_perfect_face": [0, 0]}, "resistance": {"by_method": {"r²SCAN": {"specific_resistance_fOhm_m2": 149, "conductance_per_fOhm_m2": 0.00655, "perfect_crystal's_ballistic_conductance_per_fOhm_m2": 0.294, "percent_of_channels_reflected": 97.8, "program's_estimate_of_the_k_sum's_error_in_the_conductance_percent": 1.0}, "PBEsol": {"specific_resistance_fOhm_m2": 138, "conductance_per_fOhm_m2": 0.007073, "perfect_crystal's_ballistic_conductance_per_fOhm_m2": 0.311, "percent_of_channels_reflected": 97.7, "program's_estimate_of_the_k_sum's_error_in_the_conductance_percent": 1.0}, "LAK": {"specific_resistance_fOhm_m2": 149, "conductance_per_fOhm_m2": 0.006548, "perfect_crystal's_ballistic_conductance_per_fOhm_m2": 0.268, "percent_of_channels_reflected": 97.6, "program's_estimate_of_the_k_sum's_error_in_the_conductance_percent": 1.0}, "PBEsol+SOC": {"specific_resistance_fOhm_m2": 268, "conductance_per_fOhm_m2": 0.003686, "perfect_crystal's_ballistic_conductance_per_fOhm_m2": 0.293, "percent_of_channels_reflected": 98.7, "program's_estimate_of_the_k_sum's_error_in_the_conductance_percent": 1.0}}, "range_across_methods_as_percent_of_their_mean": 73.7, "what_it_adds_to_a_via_of_10_by_10_nm_in_r²SCAN_ohm": 1490}, "adhesion": {"graphene | upper IrAl": {"work_of_adhesion_J_m2": {"r²SCAN+rVV10": 0.45, "rev-vdW-DF2": 0.38, "vdW-DF-cx": 0.42}, "work_functions_of_the_parted_faces_in_r²SCAN+rVV10_eV": {"lower half": 4.43, "upper half": 5.16}}}, "with_copper_for_comparison": {"Cu(111) | one sheet of graphene | Cu(111)": {"specific_resistance_fOhm_m2": {"r²SCAN": 21.9, "PBEsol": 17.9, "LAK": 26.0}, "work_of_adhesion_J_m2": {"r²SCAN+rVV10": 0.52, "rev-vdW-DF2": 0.4, "vdW-DF-cx": 0.48}}}, "bonds_and_charges_in_r²SCAN+rVV10": {"lower IrAl | graphene": {"spacing_of_the_two_first_layers_A": 3.57, "their_ranges_of_heights_A": [0.21, 0.0], "pairs_of_the_two_materials": {"Al-C": {"shortest_A": 3.49}, "Ir-C": {"shortest_A": 3.7}}, "atoms_at_the_interface": {"lower IrAl": {"Al": {"atoms": 4, "mean_bader_charge_e": 1.95}, "Ir": {"atoms": 4, "mean_bader_charge_e": -2.3}}, "graphene": {"C": {"atoms": 20, "mean_bader_charge_e": -0.01}}}}, "graphene | upper IrAl": {"spacing_of_the_two_first_layers_A": 3.57, "their_ranges_of_heights_A": [0.0, 0.21], "pairs_of_the_two_materials": {"C-Al": {"shortest_A": 3.49}, "C-Ir": {"shortest_A": 3.69}}, "atoms_at_the_interface": {"graphene": {"C": {"atoms": 20, "mean_bader_charge_e": -0.01}}, "upper IrAl": {"Ir": {"atoms": 4, "mean_bader_charge_e": -2.3}, "Al": {"atoms": 4, "mean_bader_charge_e": 1.95}}}}, "the leads' deeper relaxed planes": {"lower IrAl": {"Al": {"atoms": 8, "mean_bader_charge_e": 2.32}, "Ir": {"atoms": 8, "mean_bader_charge_e": -2.14}}, "upper IrAl": {"Ir": {"atoms": 8, "mean_bader_charge_e": -2.14}, "Al": {"atoms": 8, "mean_bader_charge_e": 2.32}}}, "net_bader_charge_e_per_nm2": {"lower IrAl": 0.1, "graphene": -0.3, "upper IrAl": 0.1}}, "structure": {"about": "The relaxed slab. Its first 16 atoms and its next 16 are perfect crystal, which the lower and the upper lead continue.", "cell_A": [[4.238, 0.0, 0.0], [0.0, 12.1107, 0.0], [0.0, 0.0, 37.0]], "atoms_A": [["Al", 2.119, 10.597, 8.597], ["Al", 2.119, 7.569, 8.597], ["Al", 2.119, 4.542, 8.597], ["Al", 2.119, 1.514, 8.597], ["Ir", 0.0, 0.0, 8.597], ["Ir", 0.0, 9.083, 8.597], ["Ir", 0.0, 6.055, 8.597], ["Ir", 0.0, 3.028, 8.597], ["Al", 0.0, 10.597, 6.5], ["Al", 0.0, 7.569, 6.5], ["Al", 0.0, 4.542, 6.5], ["Al", 0.0, 1.514, 6.5], ["Ir", 2.119, 0.0, 6.5], ["Ir", 2.119, 9.083, 6.5], ["Ir", 2.119, 6.055, 6.5], ["Ir", 2.119, 3.028, 6.5], ["Ir", 2.119, 8.885, 28.345], ["Ir", 2.119, 11.913, 28.345], ["Ir", 2.119, 2.83, 28.345], ["Ir", 2.119, 5.857, 28.345], ["Al", 0.0, 10.399, 28.345], ["Al", 0.0, 1.316, 28.345], ["Al", 0.0, 4.344, 28.345], ["Al", 0.0, 7.371, 28.345], ["Ir", 0.0, 8.885, 30.441], ["Ir", 0.0, 11.913, 30.441], ["Ir", 0.0, 2.83, 30.441], ["Ir", 0.0, 5.857, 30.441], ["Al", 2.119, 10.399, 30.441], ["Al", 2.119, 1.316, 30.441], ["Al", 2.119, 4.344, 30.441], ["Al", 2.119, 7.371, 30.441], ["Al", 0.0, 10.597, 15.001], ["Al", -0.002, 7.569, 15.001], ["Al", 0.0, 4.541, 15.001], ["Al", 0.002, 1.514, 15.001], ["Ir", 2.121, 0.0, 14.795], ["Ir", 2.118, 9.083, 14.795], ["Ir", 2.117, 6.055, 14.795], ["Ir", 2.12, 3.027, 14.795], ["Al", 2.119, 10.597, 12.823], ["Al", 2.118, 7.569, 12.823], ["Al", 2.119, 4.541, 12.823], ["Al", 2.12, 1.514, 12.823], ["Ir", 0.001, 0.0, 12.736], ["Ir", -0.001, 9.083, 12.736], ["Ir", -0.001, 6.055, 12.736], ["Ir", 0.001, 3.028, 12.736], ["Al", 0.0, 10.597, 10.689], ["Al", 0.0, 7.569, 10.689], ["Al", 0.0, 4.541, 10.689], ["Al", 0.0, 1.514, 10.689], ["Ir", 2.119, 0.0, 10.683], ["Ir", 2.119, 9.083, 10.683], ["Ir", 2.119, 6.055, 10.683], ["Ir", 2.119, 3.028, 10.683], ["C", 3.884, 0.268, 18.472], ["C", 1.764, 1.479, 18.472], ["C", 3.883, 2.69, 18.472], ["C", 1.764, 3.902, 18.471], ["C", 3.883, 5.112, 18.471], ["C", 1.764, 6.324, 18.469], ["C", 3.883, 7.534, 18.469], ["C", 1.764, 8.745, 18.47], ["C", 3.884, 9.957, 18.47], ["C", 1.765, 11.167, 18.471], ["C", 0.354, 1.479, 18.468], ["C", 2.473, 2.69, 18.469], ["C", 0.353, 3.902, 18.469], ["C", 2.472, 5.112, 18.471], ["C", 0.353, 6.324, 18.471], ["C", 2.472, 7.534, 18.473], ["C", 0.354, 8.746, 18.473], ["C", 2.473, 9.957, 18.471], ["C", 0.354, 11.167, 18.471], ["C", 2.473, 0.268, 18.469], ["Ir", 0.002, 8.885, 22.146], ["Ir", 0.0, 11.913, 22.146], ["Ir", -0.002, 2.83, 22.146], ["Ir", 0.001, 5.858, 22.146], ["Al", 2.12, 10.399, 21.941], ["Al", 2.117, 1.316, 21.941], ["Al", 2.118, 4.344, 21.941], ["Al", 2.121, 7.372, 21.941], ["Ir", 2.12, 8.885, 24.205], ["Ir", 2.119, 11.913, 24.205], ["Ir", 2.118, 2.83, 24.205], ["Ir", 2.12, 5.858, 24.205], ["Al", 0.001, 10.399, 24.118], ["Al", 0.0, 1.316, 24.118], ["Al", 0.0, 4.344, 24.118], ["Al", 0.001, 7.371, 24.118], ["Ir", 0.001, 8.885, 26.258], ["Ir", 0.0, 11.913, 26.258], ["Ir", 0.0, 2.83, 26.258], ["Ir", 0.0, 5.858, 26.258], ["Al", 2.119, 10.399, 26.253], ["Al", 2.119, 1.316, 26.253], ["Al", 2.119, 4.344, 26.253], ["Al", 2.12, 7.371, 26.253]]}, "run_times": ["r²SCAN+rVV10 relaxation of a bulk crystal, in our DFT code, 2 runs (2 to 4 atoms): 12 to 22 s each on 16 vCPUs (AMD EPYC, Intel Xeon).", "r²SCAN+rVV10 relaxation of the bulk crystals on their common plane lattice, in our DFT code (2 atoms): 191 s on 16 vCPUs (Intel Xeon).", "search for the stack's forms with the learned potentials PET-MAD-XS and PET-MAD, 2 runs (100 atoms): 552 to 689 s each on 16 vCPUs (AMD EPYC, Intel Xeon).", "r²SCAN+rVV10 relaxation of the stack, in our DFT code (100 atoms): 1,726 s on 16 vCPUs (AMD EPYC).", "r²SCAN+rVV10 single point, in our DFT code, 3 runs (40 to 100 atoms): 711 to 1,317 s each on 16 vCPUs (Intel Xeon).", "r²SCAN+rVV10 relaxation of one of the parted halves, in our DFT code, 2 runs (40 to 60 atoms): 56 to 460 s each on 16 vCPUs (AMD EPYC, Intel Xeon).", "rev-vdW-DF2 relaxation of a bulk crystal, in our DFT code (2 atoms): 12 s on 16 vCPUs (AMD EPYC).", "rev-vdW-DF2 single point, in our DFT code, 3 runs (40 to 100 atoms): 315 to 920 s each on 16 vCPUs (Intel Xeon).", "vdW-DF-cx relaxation of a bulk crystal, in our DFT code (2 atoms): 15 s on 16 vCPUs (Intel Xeon).", "vdW-DF-cx single point, in our DFT code, 3 runs (40 to 100 atoms): 200 to 1,404 s each on 16 vCPUs (AMD EPYC, Intel Xeon).", "r²SCAN transmission in our DFT code (180 atoms): 130 s on one H100.", "transmission in our DFT code, with no result as it passed its time limit, 2 runs: 36,004 s each on 32 vCPUs (Intel Xeon).", "r²SCAN transmission in our DFT code (180 atoms): 20,411 s on 32 vCPUs (AMD EPYC).", "PBEsol transmission in our DFT code, 2 runs (180 atoms): 75 to 896 s each on one H100.", "LAK transmission in our DFT code, 2 runs (180 atoms): 1,429 to 29,415 s each on 32 vCPUs (AMD EPYC).", "PBEsol+SOC transmission in our DFT code, 2 runs (180 atoms): 353 to 3,841 s each on one H100."]}